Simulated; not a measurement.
{"formula": "Ag7SbTe6", "space_group": "R3", "property": "electric field gradients and quadrupole couplings", "method": {"name": "r²SCAN+rVV10", "program": "dft", "known_error": "In our tests on 74 crystals, 83 quadrupole couplings of various elements lay typically 10% from the measured ones, and within 25% four times in five, though small ones can be far off."}, "notes": ["The gradients are for atoms at rest. Vzz is the tensor's principal value of largest size. A coupling is the size of eQVzz/h, for the isotope's tabulated quadrupole moment Q (Stone, IAEA, INDC(NDS)-0833, 2021). A site's number counts its element's sites in the structure's order.", "Spin–orbit coupling is left out, which can move the gradients at and beside Sb and Te. In our tests it moved some heavy elements' by next to nothing, and Bi's in Bi₂Se₃ by over half."], "caution": "Some of these results are doubtful; see the notes after them.", "structure": {"cell": {"a": 7.488, "c": 22.611}, "sites": [["Ag", "3a", 0, 0, 0], ["Ag", "9b", 0.0041, 0.3111, 0.531], ["Ag", "9b", 0.0158, 0.6919, 0.8009], ["Sb", "3a", 0, 0, 0.6653], ["Te", "9b", -0.0044, 0.6546, 0.5937], ["Te", "9b", -0.0031, 0.3425, 0.7386]], "relaxed_in": "r²SCAN+rVV10", "starting_structure": "a calculated one from the Alexandria database"}, "values": {"sites": {"Ag1": {"Vzz_1e21_V_per_m2": 0.06, "asymmetry": 0.0}, "Ag2": {"Vzz_1e21_V_per_m2": 4.57, "asymmetry": 0.37}, "Ag3": {"Vzz_1e21_V_per_m2": -4.82, "asymmetry": 0.48}, "Sb": {"Vzz_1e21_V_per_m2": 0.89, "asymmetry": 0.0, "Vzz_axis": "along c", "isotope": "121Sb", "quadrupole_coupling_size_MHz": 11.7, "highest_NQR_line_MHz": 3.51}, "Te1": {"Vzz_1e21_V_per_m2": 17.1, "asymmetry": 0.82}, "Te2": {"Vzz_1e21_V_per_m2": 16.2, "asymmetry": 0.98}}}, "ground_state": {"method": "r²SCAN+rVV10", "program": "dft", "energy_above_hull_meV_per_atom": 59, "magnetic_order": "none"}, "notes_on_the_results": {"notes": ["By Löwdin's projections, Sb's p orbital along the axis of Vzz holds 0.92 electrons, and the two across it 0.91 each on average. These counts move charge from anions to cations, so they compare only between sites with like neighbours, and to about 0.03 electron. In our tests an imbalance of under 0.2 electron followed the gradient poorly.", "At Ag1, Ag2, Ag3, Te1 and Te2, a coarser mesh of k-points may change the gradient by up to a quarter, or by 0.04 × 10²¹ V/m² where it is small.", "Where the asymmetry is near 1, Vzz's sign and axis say little.", "The remaining notes are on the crystal's structure and ground state.", "The ground state's Fermi level lies about 0.3 eV below a gap of about 1.0 eV, with 2 holes between them for every 14 atoms."]}, "run_times": {"this_property": ["r²SCAN+rVV10 single point with electric field gradients, 2 runs (14 atoms): 30 s (245 k-points) and 50 s (648 k-points) on 16 vCPUs (AMD EPYC).", "r²SCAN+rVV10 single point (14 atoms, 245 k-points): 41 s on 16 vCPUs (AMD EPYC).", "Together these used 32 vCPU-minutes."]}}